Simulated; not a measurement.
{"formula": "BaTiO3", "space_group": "P4mm", "property": "a dopant's or impurity's charge states, levels and formation energy", "of": {"defect": "Zn on Ti's site"}, "series": ["Guests on Ti's site in BaTiO3 (P4mm)", "Zn on Ti's site in different crystals"], "results": {"r²SCAN": {"method": {"name": "r²SCAN supercell at one k-point, searched from several starting structures in PBEsol, corrected for its size, and set against HSE06's band edges, with the energies of the states that are stable or nearly so from a larger supercell of 130 atoms", "program": "VASP 6.6.1 for the supercells and the alignment of the band edges, and our DFT code for the host's permittivities, gap in HSE06 and competing phases, with our own scripts for the search, the relaxations and the size correction", "known_error": "As it's run here, against 16 measured levels of s and p elements on a site (12 in Si or Ge), this method was 0.09 eV off on average, or 7% of the gap (34% at worst), where guessing mid-gap is 31% off. That passed our mark. It gave no value for 2 more. The tests of the method as it's run here weren't blind: the calculation, and our rules for which values count, were refined after results on those cases had been seen, though nothing was fitted to them. Formation energies were checked only for 8 interstitial 3d metals in Si, and were 0.43 eV (16%) from measured ones on average, and mostly too low.", "formation_energies": "They are VASP's, all raised by 0.10 eV, which is our DFT code's difference from it on single points at a charge of −2, each with its own elements. That is because VASP's PAW files here are lighter. At a charge of 0 the shifted energy still lies about 0.18 eV above our DFT code's."}, "values": {"host_band_gap_in_HSE06_eV": 3.31, "stable_charges": [0, -2], "further_charges_may_be_stable": true, "transition_levels": [{"charges": "0/-2", "above_valence_band_eV": 0.43, "below_conduction_band_eV": 2.88}], "formation_energy_with_fermi_level_at_valence_band_top_eV": {"0": 2.43, "-2": 3.28}, "formation_energy_with_fermi_level_in_mid_gap_eV": -0.02, "growth_for_these_energies": {"favours_the_defect": "most", "chemical_potentials_from_elements_at_0_K_eV": {"Zn": -2.18, "Ti": -8.88}, "in_equilibrium_with": ["O₂ gas at 1000 K and 1 bar", "solid ZnO from the Materials Project", "solid Ba₂TiO₄ from the Materials Project"]}}, "bader_charges": {"method": "Bader's partition of r²SCAN's density in our DFT code, on VASP's structures and spins, in units of e. They are usually much smaller than formal charges.", "by_the_cell's_charge": {"0": {"guest": 1.35, "atom_that_it_replaces": 2.3, "nearest_neighbours": [{"element": "O", "count": 5, "mean_charge": -1.27, "in_the_perfect_crystal": -1.29}]}, "−2": {"guest": 1.37, "atom_that_it_replaces": 2.3, "nearest_neighbours": [{"element": "O", "count": 6, "mean_charge": -1.29, "in_the_perfect_crystal": -1.29}]}}}, "second_code": {"method": "Our DFT code repeated the stable states in r²SCAN as single points on VASP's structures and spins, with its own PAW files and its own energies of the elements. It then searched each for a lower electronic state, with the spin free and the atoms held. The structures, the band edges, any change in a larger supercell and any hydrogen-like estimate are taken from the first calculation, so those aren't checked.", "levels_above_valence_band": {"(0/−2)": {"VASP_eV": 0.43, "dft_eV": 0.51, "difference_as_percent_of_the_gap": 2.7}}, "formation_energy_from_the_elements_in_mid_gap": {"VASP_eV": 6.57, "dft_eV": 6.67, "difference_as_percent": 1.6}, "search_by_charge": {"0": "It found no state more than 0.05 eV lower.", "−2": "It found no state more than 0.05 eV lower."}}}, "HSE06": {"method": {"name": "HSE06 supercell at one k-point, with the atoms relaxed from where r²SCAN left them after a search in PBEsol, and corrected for its size, with r²SCAN's changes of energy in a larger supercell of 130 atoms", "program": "Our DFT code, after the semilocal runs in VASP 6.6.1, with our own scripts for the search, the relaxations and the size correction", "known_error": "As it's run here, against 18 measured levels of s and p elements on a site (13 in Si or Ge), this method was 0.08 eV off on average, or 9% of the gap (36% at worst), and mostly too high, where guessing mid-gap is 32% off. That passed our mark. The tests of the method as it's run here weren't blind: the calculation, and our rules for which values count, were refined after results on those cases had been seen, though nothing was fitted to them."}, "values": {"stable_charges": null, "transition_levels": null}}, "DD-RSH-CAM": {"method": {"name": "DD-RSH-CAM supercell at one k-point, with the atoms relaxed from where r²SCAN left them after a search in PBEsol, and corrected for its size, with r²SCAN's changes of energy in a larger supercell of 130 atoms", "program": "Our DFT code, after the semilocal runs in VASP 6.6.1, with our own scripts for the search, the relaxations and the size correction", "known_error": "As it's run here, against 16 measured levels of s and p elements on a site (13 in Si or Ge), this method was 0.10 eV off on average, or 10% of the gap (42% at worst), and mostly too high, where guessing mid-gap is 31% off. That passed our mark. It gave no value for 2 more. The tests of the method as it's run here weren't blind: the calculation, and our rules for which values count, were refined after results on those cases had been seen, though nothing was fitted to them."}, "values": {"stable_charges": null, "transition_levels": null}}}, "formation_energy_from_the_elements_in_mid_gap": {"about": "The guest comes from its element at 0 K, and any atom that it replaces returns to its own, so no compound limits their chemical potentials. The Fermi level is in the middle of HSE06's gap, and each method has its own lowest charge there. The elements have r²SCAN's structures and magnetic orders in each method, but for weak moments and moves worth under 0.05 eV, and any change that r²SCAN found in a larger supercell is added in each. Unless it's noted otherwise, the r²SCAN and rev-vdW-DF2 values are VASP's, shifted by our DFT code's difference from it on single points in r²SCAN. The HSE06 value comes from the same code and supercells as its levels, with no dispersion forces. The rev-vdW-DF2 value comes from single points in VASP on r²SCAN's structures and spins, at each charge within 0.5 eV of the lowest in r²SCAN. HSE06's and rev-vdW-DF2's formation energies haven't been checked against measurements.", "r²SCAN": {"program": "VASP, shifted towards our DFT code", "charge": -2, "energy_eV": 6.67}, "HSE06": {"no_value": "It isn't settled in this method."}, "rev-vdW-DF2": {"program": "VASP, shifted towards our DFT code", "charge": -2, "energy_eV": 6.45}, "agreement": {"on_the_sign": "they agree", "spread_eV": 0.22, "spread_as_percent_of_the_mean_size": 3}}, "explaining_quantities": {"about": "These are for the first supercell, and the charges that came out stable, except those whose energy is only an estimate. Each functional relaxes from the last one's structure, and stops once it's predicted to gain under 8 meV more (16 in r²SCAN, after its first step), so distances may be a few hundredths of an Å off its own minimum, or still the last one's. One k-point can split bonds that should be equal, by as much as 6% for a soft centre in a narrow gap, and so a splitting of that size doesn't show a real distortion. A guest's move off its site may be false too. Orbitals are Kohn–Sham ones at the supercell's one k-point, which misses the band edges, and count from that functional's own valence-band top with no correction for the cell's charge, so they aren't transition levels. The nearest atoms needn't all be bonded.", "host_band_edges_on_r²SCAN's_structure_with_the_mean_potentials_aligned": {"r²SCAN": {"valence_band_top_eV": 0.0, "conduction_band_bottom_eV": 2.18}, "HSE06": {"valence_band_top_eV": -0.72, "conduction_band_bottom_eV": 2.58}}, "r²SCAN": {"moments_and_shares": "within VASP's atomic spheres", "nearest_atoms_of_the_replaced_atom_Å": {"O": [1.85, 1.99, 1.99, 1.99, 2.0, 2.27]}, "by_charge": {"0": {"nearest_atoms_Å": {"O": [2.05, 2.06, 2.07, 2.07, 2.09, 2.81]}, "guest_off_its_site_Å": 0.3, "largest_move_of_a_host_atom_Å": 0.88, "the_cell's_moment_μB": 0, "highest_filled_orbital": {"eV": -0.25, "percent_on_the_guest": 0}, "lowest_empty_orbital": {"eV": 2.63, "percent_on_the_guest": 1}}, "-2": {"no_atom_moved_in_this_functional": true, "nearest_atoms_Å": {"O": [2.08, 2.09, 2.09, 2.1, 2.13, 2.3]}, "guest_off_its_site_Å": 0.03, "largest_move_of_a_host_atom_Å": 0.25, "the_cell's_moment_μB": 0, "highest_filled_orbital": {"eV": -0.28, "percent_on_the_guest": 0}, "lowest_empty_orbital": {"eV": 2.65, "percent_on_the_guest": 0}}}}, "HSE06": {"moments_and_shares": "Hirshfeld's and Voronoi's, in our DFT code", "nearest_atoms_of_the_replaced_atom_Å": {"O": [1.8, 1.98, 1.99, 2.0, 2.0]}, "by_charge": {"+2": {"is_settled": false, "nearest_atoms_Å": {"O": [1.86, 1.88, 1.93, 2.03, 2.2]}, "guest_off_its_site_Å": 0.78, "largest_move_of_a_host_atom_Å": 1.63, "the_cell's_moment_μB": 0, "highest_filled_orbital": {"eV": -0.31, "percent_on_the_guest": 0}, "lowest_empty_orbital": {"eV": 4.02, "percent_on_the_guest": 0}}, "0": {"is_settled": false, "nearest_atoms_Å": {"O": [2.07, 2.07, 2.09, 2.11]}, "guest_off_its_site_Å": 0.33, "largest_move_of_a_host_atom_Å": 0.93, "the_cell's_moment_μB": 0, "highest_filled_orbital": {"eV": -0.29, "percent_on_the_guest": 0}, "lowest_empty_orbital": {"eV": 3.91, "percent_on_the_guest": 0}}, "-2": {"is_settled": false, "nearest_atoms_Å": {"O": [2.09, 2.1, 2.11, 2.11, 2.11, 2.35]}, "guest_off_its_site_Å": 0.02, "largest_move_of_a_host_atom_Å": 0.27, "the_cell's_moment_μB": 0, "highest_filled_orbital": {"eV": -0.31, "percent_on_the_guest": 0}, "lowest_empty_orbital": {"eV": 3.87, "percent_on_the_guest": 0}}}}, "DD-RSH-CAM": {"moments_and_shares": "Hirshfeld's and Voronoi's, in our DFT code", "nearest_atoms_of_the_replaced_atom_Å": {"O": [1.79, 1.98, 1.99, 2.0, 2.0]}, "by_charge": {"+2": {"is_settled": false, "nearest_atoms_Å": {"O": [1.87, 1.89, 1.95, 2.08, 2.08]}, "guest_off_its_site_Å": 0.75, "largest_move_of_a_host_atom_Å": 1.67, "the_cell's_moment_μB": 0, "highest_filled_orbital": {"eV": -0.34, "percent_on_the_guest": 0}, "lowest_empty_orbital": {"eV": 5.02, "percent_on_the_guest": 0}}, "+1": {"is_settled": false, "nearest_atoms_Å": {"O": [1.87, 1.9, 1.97, 2.0, 2.48]}, "guest_off_its_site_Å": 0.54, "largest_move_of_a_host_atom_Å": 1.66, "the_cell's_moment_μB": 1, "moment_on_the_guest_μB": 0.0, "highest_filled_orbital": {"eV": -0.39, "percent_on_the_guest": 0}, "lowest_empty_orbital": {"eV": 2.84, "percent_on_the_guest": 0}}, "0": {"is_settled": false, "nearest_atoms_Å": {"O": [2.09, 2.09, 2.11, 2.13]}, "guest_off_its_site_Å": 0.34, "largest_move_of_a_host_atom_Å": 0.93, "the_cell's_moment_μB": 0, "highest_filled_orbital": {"eV": -0.32, "percent_on_the_guest": 0}, "lowest_empty_orbital": {"eV": 4.9, "percent_on_the_guest": 0}}, "-2": {"is_settled": false, "nearest_atoms_Å": {"O": [2.1, 2.11, 2.12, 2.13, 2.13, 2.37]}, "guest_off_its_site_Å": 0.01, "largest_move_of_a_host_atom_Å": 0.3, "the_cell's_moment_μB": 0, "highest_filled_orbital": {"eV": -0.32, "percent_on_the_guest": 0}, "lowest_empty_orbital": {"eV": 4.84, "percent_on_the_guest": 0}}}}}, "structure": {"host": {"relaxed_in": "r²SCAN", "relaxed_by": "our DFT code", "cell": {"a": 3.972, "c": 4.113}, "sites": [["Ba", "1a", 0, 0, 0], ["Ti", "1b", 0.5, 0.5, 0.4818], ["O", "1b", 0.5, 0.5, 0.0394], ["O", "2c", 0.5, 0, 0.5223]], "starting_structure": "a measured one from the Crystallography Open Database"}, "defect_in_r²SCAN": {"supercell_vectors_Å": [[-3.972, -7.944, -4.113], [3.972, -7.944, 4.113], [-7.944, 3.972, 4.113]], "the_16_nearest_atoms_from_the_guest_by_charge_Å": {"0": [["O", -0.02, -0.04, 2.05], ["O", 0.01, 2.05, -0.13], ["O", -2.06, -0.05, -0.17], ["O", 2.06, -0.04, -0.2], ["O", 0.01, -2.08, -0.22], ["O", -0.01, 0.61, -2.74], ["Ba", -1.99, 1.94, 1.83], ["Ba", 1.97, 1.95, 1.85], ["Ba", -1.97, -2.01, 1.82], ["Ba", 1.94, -2.0, 1.86], ["Ba", 1.98, -2.01, -2.25], ["Ba", 2.06, 2.01, -2.19], ["Ba", -2.0, -2.0, -2.26], ["Ba", -2.11, 1.99, -2.21], ["Ti", 0.0, -0.03, 3.88], ["Ti", -0.03, 3.9, -0.27]], "-2": [["O", 2.08, -0.01, 0.1], ["O", 0.01, 2.08, 0.11], ["O", -2.08, 0.0, 0.11], ["O", 0.0, -2.09, 0.1], ["O", 0.0, 0.0, -2.13], ["O", 0.0, -0.01, 2.3], ["Ba", 1.96, 1.97, -1.99], ["Ba", -1.96, 1.97, -2.0], ["Ba", 1.96, -1.97, -2.0], ["Ba", -1.97, -1.97, -2.0], ["Ba", -1.97, 1.98, 2.09], ["Ba", 1.97, -1.98, 2.08], ["Ba", 1.97, 1.98, 2.09], ["Ba", -1.99, -1.99, 2.09], ["Ti", 3.93, -0.01, -0.04], ["Ti", -3.94, 0.0, -0.03]]}}}, "notes": {"on all the methods": ["By its imaginary polar vibration the perfect crystal would distort at 0 K, and these numbers are for the undistorted form.", "Charges from +2 to −2 were calculated, in a supercell of 60 atoms whose images lie 9.8 Å apart. There, at one mean-value k-point, away from Γ, VASP relaxed 60 defect structures with PBEsol, and then, with r²SCAN, the best at each charge that the defect held. A relaxation stops, often at its first step in the second functional, once it is predicted to gain under 4 meV more in the first or 8 meV in the second (16 after its first step), and that gain is counted. One that runs out of steps may have up to 50 meV left. The size correction (after Kumagai and Oba) uses a static permittivity taken as 21 to over 200 by axis. In our DFT code's perturbation theory with r²SCAN a polar vibration is imaginary, at 130i cm⁻¹, so the crystal has no static permittivity of its own, and that vibration is taken as real and very soft. Of the structures in PBEsol, 28 began from random distortions, at charges of +1, 0 and −2, and 24 of these came to no usable end. Where PBEsol left other forms near the best there, the lowest few were relaxed in r²SCAN too. Last, at 0, seven in PBEsol began with two of the host's O atoms joined, which led to a lower state at a charge of 0. That stage, with its finds carried to nearby charges, lowered the first supercell's own state by 0.25 eV at 0.", "Every value leaves out spin–orbit coupling, which in r²SCAN hardly changes the host's gap.", "The host was relaxed with its symmetry kept. On a coarser k-mesh that both codes took, VASP's gap with the supercell's PAW files differs from our DFT code's in HSE06 by −0.095 eV (−2.9%), and in DD-RSH-CAM by −0.104 eV (−2.4%). The conduction-band bottom is set by our DFT code's gap, so depths below it from VASP's cells would change by as much against VASP's own.", "DD-RSH-CAM's share of exact exchange comes from the electronic permittivity in r²SCAN, and wasn't made self-consistent. Fitted to the screening in the random-phase approximation on r²SCAN's bands, its inverse range is 1.45 Å⁻¹.", "The search can still miss a lower structure. In 91 settled defects of a random sample, twelve further random starting structures at each charge that they held lowered the least energy at some Fermi level by over 0.1 eV in 11, in r²SCAN's first supercell. The median of those falls was 0.4 eV (17% of the gap), and the largest 1.9 eV. Counting unstable charges too, 27 of 424 states fell by over 0.1 eV. This record's values include no such further random structures.", "At a charge of 0, the search's last stage replaced its earlier state, for a gain of under 0.5 eV. That earlier state could still be the lower in a larger supercell or a hybrid.", "To scale any error here, 0.1 eV is 3% of this crystal's gap in HSE06. The tests and other runs of ours that the methods' notes cite mostly used earlier builds of the programs."], "on r²SCAN": ["Aligned by the mean electrostatic potential, HSE06's valence-band top lies 0.73 eV below r²SCAN's, and its conduction-band bottom 0.40 eV above r²SCAN's, whose gap is 2.18 eV with the supercell's settings. Unless it is said below, a deep level stays put while those edges move, so its depth changes by that edge's shift.", "With r²SCAN, VASP also relaxed the states that are stable or nearly so in a larger supercell, of 130 atoms whose images lie 12.6 Å apart, and corrected them likewise. That changed their energies by −0.18 eV at 0, +0.03 eV at −1 with the hole trapped and +0.10 eV at −2. The results include those changes, while the structures are the first cell's. Any other charge takes the change of the nearest one that was repeated without a trapped carrier. Counting from the valence-band top, the first cell alone gave (0/−1) at 0.27 eV; (−1/−2) at 0.30 eV. A still larger cell might move (0/−2) and the formation energy by up to as much again, either way.", "The level (0/−2) takes more than one electron at once, but there the charge −1 lies 0.06 eV higher with its hole self-trapped (and its self-interaction taken out), so near that a negative U isn't shown.", "At a charge of −2, it has 6 O at 2.08 to 2.30 Å, where Ti had 6 O at 1.82 to 2.29 Å. At a charge of 0, it has 5 O at 2.05 to 2.09 Å, where Ti had 5 O at 1.82 to 1.99 Å (of which 1 O is now 2.81 Å away), and lies 0.3 Å off the site, and one O atom has moved 0.9 Å away from the defect's site, and two O have formed a bond of 1.54 Å.", "The following capture's numbers are only for information, and aren't settled, since one of its two states is never stable. At a charge of −1 the defect can capture an electron from the conduction-band bottom, which frees 2.94 eV. The atoms then move, by 1.7 amu^½ Å in mass-weighted distance, and give 0.98 eV to phonons, so the emission peaks at 1.95 eV. That relaxation includes its change of +0.13 eV from the first supercell to the larger one in r²SCAN. Of the first supercell's 0.85 eV, 0.27 eV is the correction for the cell's size, mostly for the ions' polarisation beyond it. The motion and its forces are only those within the cell. By the forces that set off that motion, the phonons' mean energy is 55 meV, and so the Huang–Rhys factor is 18. That makes the band 0.55 eV wide at half its height in the cold, and 0.62 eV at 300 K. The two states' parabolas cross 0.97 eV up, which is the classical barrier to capture without light. Any error in HSE06's gap passes into these energies. This capture is at the level (−1/−2), 0.37 eV above the valence-band top and 2.94 eV below the conduction-band bottom. That isn't among the levels above, since the state at a charge of −1 misses being stable by 0.06 eV where it comes nearest. In that state the hole traps itself. It is shared by two O, which close from 2.75 to 2.57 Å and hold 51% and 24% of its orbital.", "At a charge of +1, r²SCAN's own state would be stable. It is left out, since this method can't put a further hole's energy on the same footing as the trapped first one's, so the defect may well turn positive.", "These further numbers aren't settled. A state at a charge of +1 isn't counted, since this method can't put a further, loosely held hole on the same footing as the trapped first one. If it is counted, then by r²SCAN's own states, at +2, +1, 0 and −2, without the trapped one, (+1/0) lies 0.39 eV above the valence-band top.", "With the Fermi level at the valence-band top, the formation energy is 2.91 eV at a charge of −1. By these runs that charge is never stable.", "O₂ is taken as no richer than at 1000 K and 1 bar, and all else is at 0 K. With the Fermi level less than 1.67 eV below the conduction-band bottom its energy is below zero, so it would form until it had pushed the Fermi level back.", "The level (0/−2) lies inside r²SCAN's own valence band, and would leave the gap if it moved with that edge to HSE06's. In such a compound of Ti, HSE06's gap may be too wide as well as too narrow, and the levels' depths err with it. The edges' error also passes into the formation energies of charged states, and of those with a shallow or localised carrier.", "The chemical potentials rest on energies at 0 K in r²SCAN, by our DFT code, of the elements, the host and any competing phases, each relaxed within its symmetry and searched for lower magnetic states in small cells. Those phases were picked from lists of known and predicted crystals by earlier calculations and learned potentials' estimates, so one may have been missed. Unmeasured cells that seem to be only the host with a little of the guest weren't counted.", "Between the charges 0 and −2 this Zn's Bader charge changes by only 0.02 e, so the carriers that make that difference probably lie mostly on the host's atoms.", "This Zn has no valence electron left to give once the defect's charge is −2, so at 0 the further holes are on the host's atoms.", "Only the nearest neighbours are listed, so longer bonds may be left out."], "on HSE06": ["Our DFT code then relaxed the perfect cell and five of the defect's structures in HSE06, on the same lattice. The perfect cell's atoms moved by up to 0.03 Å, which gained 0.16 eV, and the defect's structures were given the same moves beforehand. The valence-band top and the gap of 3.35 eV are HSE06's by our DFT code for the crystal's own cell, whose atoms were relaxed likewise, but on a k-mesh and with its symmetry kept. That widened the gap by 0.04 eV.", "At each structure's end our DFT code searched for a lower electronic state, with the net spin free. The atoms were held in that search, so it can miss a state that is lower only once they have moved. For the states that count it found none more than 0.03 eV lower.", "With r²SCAN, VASP also relaxed the states that are stable or nearly so in a larger supercell, of 130 atoms whose images lie 12.6 Å apart, and corrected them likewise. That changed their energies by −0.18 eV at 0, +0.03 eV at −1 and +0.10 eV at −2. HSE06 wasn't run in that cell, and its energies at those charges are given the same changes. A still larger cell might move a level by up to as much again, either way. Any other charge takes the change of the nearest one that was repeated without a trapped carrier. Where its own hole is spread and not trapped, that state takes the change of the one without it.", "Its levels in HSE06 aren't settled, since the perfect crystal itself gains 0.10 eV in that hybrid, on r²SCAN's lattice, by the distortion that the defect sets off.", "Counting from the valence-band top, the study from r²SCAN's energies, in HSE06's gap of 3.31 eV on r²SCAN's structure, has (0/−2) at 0.43 eV.", "These further numbers aren't settled. By HSE06's own states, at +2, +1, 0, −1 and −2, the metastable (−1/−2) lies 0.31 eV above the valence-band top, (+2/0) lies 0.49 eV above the valence-band top and (0/−2) lies 0.61 eV above the valence-band top."], "on DD-RSH-CAM": ["Our DFT code then relaxed the perfect cell and five of the defect's structures in DD-RSH-CAM, on the same lattice. The perfect cell's atoms moved by up to 0.04 Å, which gained 0.24 eV, and the defect's structures were given the same moves beforehand. The valence-band top and the gap of 4.31 eV are DD-RSH-CAM's by our DFT code for the crystal's own cell, whose atoms were relaxed likewise, but on a k-mesh and with its symmetry kept. That widened the gap by 0.05 eV. DD-RSH-CAM's share of exact exchange falls from 100% at short range to 18% at long range, which is the inverse of the crystal's electronic permittivity, and is half way between at 0.3 Å. Where a band edge is made of d levels whose shell isn't full, DD-RSH-CAM's gap can be far too wide: by 1 to 3 eV in the monoxides from MnO to NiO (Liu et al., 2020, J. Phys.: Condens. Matter 32, 015502). In our tests it is 0.7 eV too wide in TiO₂, whose shell is empty, and in LiCoO₂, whose cobalt has no moment, it is 6.5 eV where HSE06 gives 4.2.", "At each structure's end our DFT code searched for a lower electronic state, with the net spin free. The atoms were held in that search, so it can miss a state that is lower only once they have moved. For the states that count it found none more than 0.03 eV lower.", "With r²SCAN, VASP also relaxed the states that are stable or nearly so in a larger supercell, of 130 atoms whose images lie 12.6 Å apart, and corrected them likewise. That changed their energies by −0.18 eV at 0, +0.03 eV at −1 and +0.10 eV at −2. DD-RSH-CAM wasn't run in that cell, and its energies at those charges are given the same changes. A still larger cell might move a level by up to as much again, either way. Any other charge takes the change of the nearest one that was repeated without a trapped carrier. Where its own hole is spread and not trapped, that state takes the change of the one without it.", "Its levels in DD-RSH-CAM aren't settled, since the perfect crystal itself gains 0.10 eV in that hybrid, on r²SCAN's lattice, by the distortion that the defect sets off.", "Counting from the valence-band top, the study from r²SCAN's energies, in HSE06's gap of 3.3 eV, has (0/−2) at 0.43 eV. That puts (0/−2) 2.88 eV below HSE06's conduction-band bottom.", "These further numbers aren't settled. By DD-RSH-CAM's own states, at +2, +1, 0, −1 and −2, (+2/+1) lies 0.98 eV above the valence-band top, the metastable (−1/−2) lies 1.01 eV above the valence-band top, (+1/0) lies 1.10 eV above the valence-band top and (0/−2) lies 1.17 eV above the valence-band top."]}, "run_times": ["HSE06 single point, with a search for lower states, in our DFT code (60 atoms): 20 s on one H200.", "HSE06 relaxation, with a search for lower states, in our DFT code (60 atoms): 17 s on one H200.", "HSE06 band edges of the host in our DFT code (5 atoms): 8 s on 16 vCPUs (AMD EPYC).", "HSE06 relaxation of the host's own cell in our DFT code (5 atoms): 14 s on 8 vCPUs (AMD EPYC).", "HSE06 band edges of the host in our DFT code (5 atoms): 40 s on 8 vCPUs (Intel Xeon).", "HSE06 relaxation, with a search for lower states, in our DFT code, 6 runs (60 atoms): 259 to 1,872 s each on 8 vCPUs (AMD EPYC, Intel Xeon).", "DD-RSH-CAM single point, with a search for lower states, in our DFT code (60 atoms): 43 s on one H200.", "DD-RSH-CAM relaxation, with a search for lower states, in our DFT code (60 atoms): 17 s on one H200.", "DD-RSH-CAM band edges of the host in our DFT code (5 atoms): 9 s on 16 vCPUs (AMD EPYC).", "DD-RSH-CAM relaxation of the host's own cell in our DFT code (5 atoms): 21 s on 8 vCPUs (AMD EPYC).", "DD-RSH-CAM band edges of the host in our DFT code (5 atoms): 21 s on 8 vCPUs (AMD EPYC).", "DD-RSH-CAM relaxation, with a search for lower states, in our DFT code, 6 runs (60 atoms): 483 to 5,496 s each on 8 vCPUs (AMD EPYC, Intel Xeon).", "r²SCAN single point, with a search for lower states, in our DFT code, 3 runs (60 atoms): 31 to 84 s each on 8 vCPUs (AMD EPYC).", "r²SCAN single point of a reference in our DFT code, 2 runs (2 atoms): 6 s each on 8 vCPUs (AMD EPYC)."]}